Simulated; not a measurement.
{"formula": "CaCu(SeO3)2", "space_group": "C2/c", "property": "orbital make-up of the electronic states", "method": {"name": "r²SCAN+U (U = 3 eV on Cu), with Löwdin's projections of the states", "program": "our DFT code", "known_error": "In our tests on eleven compounds of Cr to Ni, VASP's U, which acts on other orbitals than our DFT code's, gave the d states 1 to 9 points more of the valence edge, in one made the lowest empty state another band's, and moved the d states' centre up by up to 0.4 eV and the anion's p down by up to 0.6 in the five where those were compared, while another choice of orbitals often changes a share by 10 to 60% of itself."}, "notes": ["Our DFT code projects the states on free atoms' orbitals, made orthogonal by Löwdin's method, and our own script averages over energy, so counts and shares are approximate.", "A shell's centre is the mean energy of the middle 80% of its filled states, over all its element's atoms, and its marks are the means around their 10% and 90% points. Its count includes its share of the bonds, so a formally empty shell has one too.", "What a shell has below the lowest energy that is counted, as in the 2s bands of N, O and F, is left out, so its count can be short.", "Energies are from the valence-band top, and states are counted down to −12 eV. A shell may have gaps between its marks, so its centre is a mean and needn't be a level. Weight in a distant band can pull a mark far out, and the centre too.", "The U lowers the filled states of the shell that it acts on and raises the empty ones, so these figures depend on its size.", "The shares of the highest filled and the lowest empty state are means over any states that are degenerate with them. Those within 0.3 eV can differ, since a flatter band nearby can outweigh that state.", "The rest of the states lies in shells that aren't named, such as most elements' outer s, or in no orbital, as between the atoms. Most metals' empty p shells aren't projected on, so their neighbours' counts and shares take in part of that weight.", "The empty d shell of Ca is projected on for the shares, and not for the counts.", "The d shell of Ca is wide enough to take in part of the neighbours' states, so its weight in the filled states can be too high.", "These states are calculated without spin–orbit coupling, which would split Se 4p.", "The remaining notes are on the crystal's structure and ground state.", "In our tests on ten oxides and oxychlorides of divalent Cu, the gap in r²SCAN with a U missed measured ones by 0.4 eV on average, and was from 1.0 too narrow to 0.4 too wide.", "r²SCAN+U can choose the wrong magnetic order, or give one to a crystal that really has none."], "caution": "The crystal's structure or ground state is in some doubt; see the notes after the results.", "structure": {"cell": {"a": 7.795, "b": 5.13, "c": 14.197, "beta": 89.73}, "sites": [["Ca", "4e", 0, 0.0666, 0.25], ["Cu", "4a", 0, 0, 0], ["Se", "8f", 0.1477, 0.4992, 0.098], ["O", "8f", 0.0476, 0.2044, 0.6117], ["O", "8f", 0.0271, 0.2926, 0.4132], ["O", "8f", 0.2037, 0.4285, 0.208]], "relaxed_in": "r²SCAN+U (U = 3 eV on Cu)", "starting_structure": "a calculated one from the Open Quantum Materials Database"}, "values": {"filled_shells": {"Cu 3d": {"electrons_per_atom": 9.2, "centre_eV": -3.47, "lower_mark_eV": -5.6, "upper_mark_eV": -1.7}, "Se 4p": {"electrons_per_atom": 2.1, "centre_eV": -4.83, "lower_mark_eV": -6.8, "upper_mark_eV": -1.2}, "O 2p": {"electrons_per_atom": 5.0, "centre_eV": -2.67, "lower_mark_eV": -6.2, "upper_mark_eV": -0.6}}, "shares_within_0.3_eV_of_the_valence_band_top_percent": {"O 2p": 75, "Cu 3d": 10, "Se 4p": 6, "Ca 3d": 1, "the rest": 8}, "shares_within_0.3_eV_of_the_conduction_band_bottom_percent": {"Cu 3d": 62, "O 2p": 30, "Se 4p": 1, "Ca 3d": 1, "the rest": 5}, "shares_of_the_highest_filled_state_percent": {"O 2p": 77, "Cu 3d": 12, "Se 4p": 5, "the rest": 6}, "shares_of_the_lowest_empty_state_percent": {"Cu 3d": 63, "O 2p": 29, "Se 4p": 2, "Ca 3d": 1, "the rest": 6}}, "ground_state": {"method": "r²SCAN+U", "program": "our DFT code", "energy_above_hull_meV_per_atom": 4, "magnetic_order": "antiferromagnetic"}, "notes_on_the_results": {"notes": ["The remaining notes are on the crystal's structure and ground state.", "The electrons with a U may settle in several states, and this is the lowest that a search found in this cell."]}, "run_times": {"this_property": ["Our DFT code, r²SCAN+U single point with density of states, 2 runs (40 atoms, 54 k-points, 336-point k-mesh for the density of states, spin-polarised): 3.8 to 3.9 min each on 16 vCPUs (AMD EPYC).", "Of these, the runs added for the analysis of the shells (methods run: r²SCAN+U) used 61 vCPU-minutes.", "Of these, the runs added for the analysis of the band edges (methods run: r²SCAN+U) used 63 vCPU-minutes.", "A calculation may also rest on runs that weren't added for it."]}}